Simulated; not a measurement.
{"formula": "Y2Mg3In", "space_group": "Fmmm", "property": "Bader charges", "method": {"name": "r²SCAN, with Bader's analysis of the density", "program": "our DFT code", "known_error": "In our tests on over 100 crystals, our DFT code's and VASP's mean charges of an element differed by 0.01 e in the median, and by about 0.3 e at most, in perchlorates, where our DFT code's match a calculation with all the electrons."}, "notes": ["Sites are numbered by element in the order of the structure's list, and are given only where an element's atoms differ by 0.05 e or more.", "A Bader charge is not an oxidation state: in a salt it's usually smaller, and in an alloy it also counts how the atoms share the space.", "Our own script averages the atoms' charges, and gives any maximum of the density on a bond between two like atoms of a non-metal or metalloid to those atoms.", "Electrons between the atoms, as in an electride, count as an atom's unless the density has a maximum there."], "caution": "Some of these results are doubtful; see the notes after them.", "values": {"mean_charges_e": {"Y": 1.2, "Mg": null, "In": -2.59}, "charges_of_unlike_sites_e": {"Y1": 1.25, "Y2": 1.15}, "mean_basin_volumes_Å3": {"Y": 21.5, "Mg": 15.2, "In": 47.6}, "electrons_outside_the_atoms_per_formula_unit": null}, "structure": {"cell": {"a": 7.023, "b": 10.118, "c": 17.474}, "sites": [["Y", "8f", 0.25, 0.25, 0.25], ["Y", "8g", 0.2491, 0, 0], ["Mg", "8i", 0, 0, 0.3325], ["Mg", "16m", 0, 0.2479, 0.0832], ["In", "8i", 0, 0, 0.1658]], "relaxed_in": "r²SCAN", "starting_structure": "a calculated one from the Alexandria database"}, "ground_state": {"method": "r²SCAN", "program": "our DFT code", "energy_above_hull_meV_per_atom": 52, "magnetic_order": "ferromagnetic"}, "notes_on_the_results": {"notes": ["The density has maxima away from the nuclei, whose 1.96 electrons per formula unit belong to no atom.", "Some are so faint that a small change of the density could remove them. Mg has +0.71 e with them and about +0.06 without, so its charge is not settled.", "The basins leave out 12% of the cell, where the density is under 0.001 electrons per bohr³ or belongs to no atom.", "The remaining notes are on the crystal's structure and ground state.", "DFT often gives a metal weak moments that the real one lacks, so this one's may not be real."]}, "run_times": {"this_property": ["Our DFT code, r²SCAN single point with Bader charges (12 atoms, 300 k-points, spin-polarised): 49 s on 16 vCPUs (AMD EPYC)."]}}